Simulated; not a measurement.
{"formula": "CsCrVCl6", "space_group": "P312", "property": "relaxed structure and formation energy", "method": {"name": "r²SCAN+U+rVV10 (U = 1 eV on Cr and 1 eV on V)", "program": "dft", "known_error": "On oxides and halides with a U in our tests, it missed measured formation enthalpies by 0.03 eV per atom and volumes by 2% on average. Its competing phases and elements may have used any of our builds. Put on one zero, their energies agreed within 0.13 meV per atom in nine of ten, but about one magnetic run in fifty ended in another state."}, "notes": ["A learned potential took the relaxation's first steps, and DFT finished it. No distortion of lower symmetry was looked for, except any that an order of spins or orbitals brings, so the crystal may be unstable against one.", "The hull is built from a list of measured and predicted phases of these elements, in the same method. Most of those were relaxed by a learned potential and then loosely by DFT, which in a few left the potential's cell as it was.", "The energies of the metals with a U, and of O₂, F₂ and Cl₂, each have a shift that is fitted to measured formation enthalpies.", "The formation energy is relative to bcc Cs, Cr's fitted energy, V's fitted energy and Cl₂'s fitted energy.", "Our list of phases has no other structure of this formula, so none was compared.", "In our tests on five chlorides and bromides, the gap in r²SCAN with a U was up to 1.5 eV too narrow.", "r²SCAN+U+rVV10 can choose the wrong magnetic order, or give one to a crystal that really has none."], "caution": "Some of these results are doubtful; see the notes after them.", "values": {"formation_energy_eV_per_atom": -1.692, "energy_above_hull_meV_per_atom": 42, "band_gap_eV": 1.06, "gap_is_direct": false, "least_direct_gap_eV": 1.09, "density_g_per_cm3": 2.81, "volume_Å3_per_atom": 29.45, "magnetic_order": "ferromagnetic", "kind_of_order_is_decided_in_this_method": false, "net_moment_μB_per_formula_unit": 6.0, "dimensions_of_bonding": 3, "is_polar": false, "nearest_neighbours_Å": {"Cr–Cl": 2.37, "V–Cl": 2.48, "Cs–Cl": 3.41}, "neighbours": {"Cs": "6 Cl at 3.41 Å", "Cr": "6 Cl at 2.37 Å [CrCl₆ octahedron, angles 86 to 94°]", "V": "6 Cl at 2.48 Å [VCl₆ octahedron, angles 81 to 94°]", "Cl": "1 Cr at 2.37 Å, 1 V at 2.48 Å (Cr–Cl–V 96°) and 1 Cs at 3.41 Å"}, "shortest_distances_of_other_pairs_Å": {"Cr–V": 3.61}, "lowest_mixture_of_other_formulas": [{"formula": "CsVCl3", "space_group": "P6_3/mmc", "share_of_atoms": 0.556, "formation_energy_eV_per_atom": -1.98, "structure_is_from": "the Materials Project"}, {"formula": "CrCl3", "space_group": "R-3", "share_of_atoms": 0.444, "formation_energy_eV_per_atom": -1.428, "structure_is_from": "the Materials Project"}], "energy_above_that_mixture_meV_per_atom": 42}, "structure": {"cell": {"a": 6.255, "c": 7.824}, "sites": [["Cs", "1a", 0, 0, 0], ["Cr", "1d", "1/3", "2/3", 0.5], ["V", "1f", "2/3", "1/3", 0.5], ["Cl", "6l", 0.0136, 0.3682, 0.3261]], "relaxed_in": "r²SCAN+U+rVV10 (U = 1 eV on Cr and 1 eV on V)", "before_relaxation": {"source": "a calculated one from the Alexandria database", "space_group": "P312", "cell": {"a": 6.34, "c": 7.894}, "sites": [["Cs", "1a", 0, 0, 0], ["Cr", "1d", "1/3", "2/3", 0.5], ["V", "1f", "2/3", "1/3", 0.5], ["Cl", "6l", 0.0043, 0.3687, 0.3284]]}}, "notes_on_the_results": {"notes": ["Through its 6 Cl, Cr shares edges with 3 V. Through its 6 Cl, V shares edges with 3 Cr. That count leaves out Cs.", "The magnetic order is undecided, since the lowest states are too close to rank with confidence.", "Occupations of the d shells' natural orbitals, out of 1 for each spin, with U = 1 eV on Cr and 1 eV on V: Cr, majority 0.99 × 2, 0.98, 0.39 × 2 and minority 0.24 × 2, 0.08 × 2, 0.07; V, majority 0.98 × 2, 0.97, 0.17 × 2 and minority 0.13 × 2, 0.04 × 2, 0.03.", "The band gap is indirect, from M to L. Both edges of the gap belong to the majority spin. The least direct gap within one spin lies at L."]}, "run_times": {"relaxation_and_ground_state": ["The learned potential PET-OMat, first guess at the structure, which DFT may not use (9 atoms): 8 s on 4 vCPUs (AMD EPYC).", "r²SCAN+U+rVV10 single point, 8 runs: from 16 s (9 atoms, 48 k-points, light settings) to 67 s (9 atoms, 180 k-points, spin-polarised) on 4 vCPUs (Intel Xeon), summing to 4.0 min.", "r²SCAN+U+rVV10 single point, 7 runs (spin-polarised): from 11 s (18 atoms, 32 k-points, light settings) to 33 s (36 atoms, 12 k-points, light settings) on 16 vCPUs (Intel Xeon), summing to 1.9 min.", "r²SCAN+U+rVV10 relaxation (9 atoms, 81 k-points, spin-polarised, 5 steps): 23 s on 16 vCPUs (Intel Xeon).", "r²SCAN+U+rVV10 single point with band energies, 3 runs (9 atoms, 192 k-points, spin-polarised): from 17 s (bands at 33 k-points) to 31 s (bands at 11 k-points) on 16 vCPUs (Intel Xeon), summing to 75 s.", "Together these used 73 vCPU-minutes."]}}